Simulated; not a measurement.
{"molecule": "Ru(allyl)I(CO)2", "what": "The cross section and rate for the ionisation of (allyl)dicarbonyliodoruthenium by electrons, with its polarisability, in the gas", "formula": "C5H5IO2Ru", "ligands": {"allyl": "allyl", "CO": "carbonyl"}, "about": "Each species is calculated as one molecule in vacuum, in its lowest form found. Molecules are chosen to fill series, and some have never been made.", "series": ["The ions of Ru(allyl)(CO)2X, in the gas", "The ions of Ru(allyl)I(CO)ₙ, in the gas"], "method": {"structure": "The lowest form found of the neutral, a singlet, from starts that the learned potential OrbMol-v2 proposed. It was relaxed in ωB97X-D3(BJ), in PySCF.", "cross_section": "The binary-encounter-Bethe (BEB) model of Kim and Rudd (Phys. Rev. A 50, 3954), a formula with no fitted constant, on the binding and kinetic energies of Hartree–Fock orbitals from PySCF 2.15.1. Those are in def2-TZVP. The level with the largest share (91%) of the orbital that ωB97X-D3(BJ)'s ion lacks is moved to ωB97M-V's vertical ionisation energy, as is any that lies above that, and the others keep Hartree–Fock's energies, which are often too deep. The rates depend strongly on those levels, so they're rougher than the peak. It's the total over all the ions that a collision gives, but leaves out excitation followed by autoionisation. Orbitals of like energies are listed together. Atoms beyond Ne have that basis uncontracted, and SBKJC core potentials, after Huo and Kim (Chem. Phys. Lett. 319, 576). Ionisation from those cores is left out.", "on_G₀W₀'s_levels": "The same sum, on ωB97X-D3(BJ)'s orbitals in that basis, with their binding energies from PySCF's G₀W₀ (density-fitted, by analytic continuation), and with no level moved. Each estimates a band of the photoelectron spectrum, without spin–orbit coupling, though beyond about 20 eV a real band often breaks up into satellites. Levels that DFT puts deeper than 40 eV only keep DFT's energies, and are marked so. A level's make-up is Löwdin's, in the free atoms' orbitals.", "dipole_and_polarisability": "ωB97M-V without its VV10 term, in PySCF, with all electrons in x2c-TZVPPall and diffuse functions. The polarisability is the electronic part alone, from the dipole in small static fields."}, "checks_against_measurements": ["On 1 measured peak cross section of a transition metal's compound, BEB on Hartree–Fock's levels is off by 0.30 Å² (2.0%), but that is too few to judge. BEB on G₀W₀'s levels is off by 9.7%.", "The rates, and the cross sections away from the peak, aren't checked.", "On 23 measured first photoelectron bands of transition metals' compounds (mostly closed shells), G₀W₀ is off by a mean of 0.25 eV (2.6%) and at most 0.7 eV, which passes the limit of 5% that was set beforehand. Their deeper levels aren't checked.", "On 16 measured polarisabilities (of hydrides, halides, three metallocenes and OsO4), ωB97M-V is off by a mean of 0.31 Å³ (3.6%), which passes the limit of 6% that was set beforehand, as do its trends. It had no case like this one, so this counts as unchecked."], "vertical_ionisation_energy_eV": {"ωB97M-V": 7.97, "PBE0-D3(BJ)": 7.91, "r²SCAN-D4": 7.87, "B2GP-PLYP-D3(BJ)": 7.91}, "Hartree–Fock_orbitals_[binding_eV,kinetic_eV,electrons]": [[8.6, 21.6, 2, "moved to the ionisation energy"], [8.9, 17.9, 2], [9.6, 23.5, 2], [11.2, 32.3, 2], [12.1, 53.8, 2], [12.5, 60.4, 2], [12.8, 60.1, 2], [13.2, 34.6, 2], [15.5, 31.9, 4], [17.1, 33.1, 2], [17.8, 52.4, 4], [18.2, 50.8, 4], [18.7, 51.4, 4], [19.1, 33.0, 2], [21.8, 33.4, 2], [22.5, 68.1, 2], [22.6, 46.7, 2], [22.9, 31.5, 2], [26.0, 38.1, 2], [30.5, 39.7, 2], [41.6, 77.5, 4], [61.6, 59.6, 6], [89.0, 37.2, 2], [308.3, 436.0, 10], [562.6, 794.4, 4]], "BEB_cross_section_Å²": {"8 eV": 0.00943, "10 eV": 0.93, "12 eV": 2.38, "15 eV": 4.9, "20 eV": 8.99, "30 eV": 15.5, "50 eV": 20.7, "70 eV": 21.8, "100 eV": 21.3, "200 eV": 17.1, "500 eV": 10.1, "1000 eV": 6.18}, "its_peak": {"eV": 74, "Å²": 21.9}, "BEB_rate_coefficient_for_Maxwellian_electrons_m³_per_s": {"kT = 2 eV": {"value": 1.2e-15, "with_the_methods'_highest_and_lowest_ionisation_energies": [1.2e-15, 1.2e-15]}, "kT = 3 eV": {"value": 7.2e-15, "with_the_methods'_highest_and_lowest_ionisation_energies": [7.2e-15, 7.4e-15]}, "kT = 5 eV": {"value": 3.7e-14, "with_the_methods'_highest_and_lowest_ionisation_energies": [3.7e-14, 3.8e-14]}, "kT = 10 eV": {"value": 1.7e-13, "with_the_methods'_highest_and_lowest_ionisation_energies": [1.7e-13, 1.7e-13]}}, "on_G₀W₀'s_levels": {"G₀W₀_levels_[binding_eV,kinetic_eV,electrons,make-up]": [[8.0, 25.7, 2, "78% I 5p"], [8.5, 22.8, 2, "83% I 5p"], [9.2, 26.6, 2, "49% I 5p, 35% C 2p"], [10.1, 51.5, 2, "60% Ru 4d"], [10.5, 51.4, 4, "60% Ru 4d"], [10.7, 47.0, 2, "49% Ru 4d, 27% C 2p"], [12.3, 33.5, 2, "69% C 2p"], [14.2, 33.0, 4, "61% C 2p, 29% H 1s"], [15.5, 35.0, 2, "64% C 2p, 21% H 1s"], [16.0, 53.0, 6, "53% O 2p, 29% C 2p"], [16.2, 53.6, 4, "44% O 2p, 29% C 2p"], [16.6, 51.4, 2, "49% O 2p, 34% C 2p"], [17.2, 31.6, 2, "56% C 2p, 23% H 1s"], [19.3, 64.5, 4, "39% O 2p, 25% C 2s"], [19.5, 36.7, 2, "34% C 2p, 27% H 1s"], [19.8, 11.5, 2, "89% I 5s"], [22.5, 39.2, 2, "48% C 2s, 24% C 2p"], [26.1, 40.5, 2, "65% C 2s"], [35.2, 78.7, 4, "57% O 2s"], [54.5, 60.0, 6, "97% Ru 4p", "DFT's"], [77.9, 37.4, 2, "94% Ru 4s", "DFT's"], [282.0, 435.4, 10, "99% C 1s", "DFT's"], [525.6, 793.7, 4, "100% O 1s", "DFT's"]], "BEB_cross_section_Å²": {"10 eV": 1.03, "12 eV": 2.91, "15 eV": 5.88, "20 eV": 11.0, "30 eV": 18.6, "50 eV": 24.3, "70 eV": 25.4, "100 eV": 24.6, "200 eV": 19.5, "500 eV": 11.5, "1000 eV": 7.0}, "its_peak": {"eV": 72, "Å²": 25.4}, "BEB_rate_coefficient_for_Maxwellian_electrons_m³_per_s": {"kT = 2 eV": 1.4e-15, "kT = 3 eV": 8.6e-15, "kT = 5 eV": 4.5e-14, "kT = 10 eV": 2e-13}, "agreement": "Its first level, at 8.04 eV, is 1% below ωB97M-V's vertical ionisation energy without its spin–orbit shift. Its peak is 16% above that on Hartree–Fock's levels, and its rate at kT = 3 eV is 20% above theirs."}, "in_ωB97M-V": {"dipole_moment_D": 5.0, "mean_polarisability_Å³": 20.7}, "atoms_in_ωB97X-D3(BJ)_Å": "Ru 0.000 0.000 0.000; C -0.612 -0.144 -2.105; C 0.720 -0.585 -1.981; C 1.047 -1.590 -1.028; H -0.851 0.741 -2.699; H -1.435 -0.861 -1.983; H 1.524 0.035 -2.393; H 2.096 -1.832 -0.844; H 0.353 -2.432 -0.891; I -2.119 1.399 0.629; C 0.427 -0.395 1.830; O 0.685 -0.648 2.909; C 1.211 1.337 0.033; O 1.955 2.208 0.036", "run_times": ["ωB97X-D3(BJ) relaxations of a neutral species, with its vibrations, and its single points in four functionals and with spin–orbit coupling, and its ions at that structure, its Hartree–Fock orbitals and its dipole in small fields, in PySCF (14 atoms): 3,485 s on 8 vCPUs (Intel Xeon).", "ωB97X-D3(BJ) single points of a neutral and its cation, with the neutral's Hartree–Fock orbitals and G0W0 levels, in PySCF (14 atoms): 321 s on 8 vCPUs (AMD EPYC)."]}